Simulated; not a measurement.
{"formula": "MnRh2", "space_group": "Pnma", "property": "altermagnetism and spin splitting", "method": {"name": "r²SCAN", "program": "dft", "known_error": "Its classing of a given order agreed with a second analysis for all 137 antiferromagnets in our tests, so it is as sure as the calculated order and structure."}, "notes": ["In the calculated order, spins are opposed in all of the Mn–Mn pairs at 2.78 Å and in none at 3.71 Å. The real crystal's pattern can be another.", "The remaining notes are on the crystal's structure and ground state.", "r²SCAN can give a metal moments that are too large, or that the real one lacks, and can choose the wrong order.", "r²SCAN's large moments on Mn made several metals' volumes over 5% too large in our tests."], "values": {"is_altermagnet": false, "largest_spin_moment_within_a_sphere_μB": 3.68, "best_other_order_less_best_altermagnet_meV_per_magnetic_atom": -102}, "structure": {"cell": {"a": 5.351, "b": 3.848, "c": 7.991}, "sites": [["Mn", "4c", 0.1324, 0.25, 0.0892], ["Rh", "4c", 0.1158, 0.25, 0.7538], ["Rh", "4c", 0.1322, 0.25, 0.4174]], "relaxed_in": "r²SCAN", "starting_structure": "a calculated one from the Alexandria database"}, "ground_state": {"method": "r²SCAN", "program": "dft", "energy_above_hull_meV_per_atom": 18, "magnetic_order": "antiferromagnetic"}, "notes_on_the_results": {"notes": ["It isn't an altermagnet, since an inversion takes one spin's atoms to the other's, which makes the two spins' bands the same at every k-point. Of the orders that were searched, the best altermagnet lies 102 meV per Mn higher. That compares the best order of each sort on the structure and k-points of the search's rougher runs, and so leaves out what each gains by relaxing."]}}